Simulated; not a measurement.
{"formula": "SrFeF5", "space_group": "Immm", "property": "altermagnetism and spin splitting", "method": {"name": "r²SCAN+U (U = 2.5 eV on Fe)", "program": "dft", "known_error": "Its classing of a given order agreed with a second analysis for all 137 antiferromagnets in our tests, so it is as sure as the calculated order and structure."}, "notes": ["The remaining notes are on the crystal's structure and ground state.", "In our tests on five chlorides and bromides, the gap in r²SCAN with a U was up to 1.5 eV too narrow. We have tested no fluoride, whose gap may be several eV too narrow.", "r²SCAN+U can choose the wrong magnetic order, or give one to a crystal that really has none."], "values": {"is_altermagnet": false, "largest_spin_moment_within_a_sphere_μB": 4.05}, "structure": {"cell": {"a": 3.977, "b": 6.771, "c": 8.512}, "sites": [["Sr", "2a", 0, 0, 0], ["Fe", "2c", 0.5, 0.5, 0], ["F", "2d", 0.5, 0, 0.5], ["F", "4h", 0, 0.2882, 0.5], ["F", "4i", 0, 0, 0.2782]], "relaxed_in": "r²SCAN+U (U = 2.5 eV on Fe)", "starting_structure": "a calculated one from the Open Quantum Materials Database"}, "ground_state": {"method": "r²SCAN+U", "program": "dft", "energy_above_hull_meV_per_atom": 45, "magnetic_order": "antiferromagnetic"}, "notes_on_the_results": {"notes": ["In the calculated order, spins are opposed in all of the Fe–Fe pairs at 3.98 Å. The real crystal's pattern can be another.", "It isn't an altermagnet, since a translation takes one spin's atoms to the other's, which makes the two spins' bands the same at every k-point. None of the orders that were searched is one.", "The remaining notes are on the crystal's structure and ground state.", "The crystal's relaxation began in space group C2/m with 7 atoms in the primitive cell, and ended within 0.03 Å of the higher symmetry of space group Immm.", "The crystal lies 45 meV per atom above another structure of this formula, a measured one (COD 1525539) in space group P2_1/c."]}}